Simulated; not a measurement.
{"formula": "AcAgCr2O8", "space_group": "P-3m1", "property": "band gap", "method": {"name": "HSE06, without phonons or spin–orbit coupling, but for the values that name the coupling", "program": "dft", "known_error": "We have no test on chromates, and in our tests on 35 oxides of other early transition metals with wide gaps, HSE06 lay 1.0 eV above the measured edge of absorption on average."}, "notes": ["The chromate ion also absorbs light below this gap, by an excitation within the ion, so the gap is no edge of absorption.", "The change that spin–orbit coupling makes to the gap is from HSE06 made self-consistent with it."], "values": {"band_gap_eV": 3.07, "gap_type": "direct", "valence_top_at": "L", "conduction_bottom_at": "L", "least_direct_gap_eV": 3.07, "band_gap_with_spin_orbit_eV": 2.98, "gap_type_with_spin_orbit": "indirect", "least_direct_gap_with_spin_orbit_eV": 3.04}, "structure": {"cell": {"a": 5.538, "c": 7.443}, "sites": [["Ag", "1a", 0, 0, 0], ["Cr", "2d", "1/3", "2/3", 0.2972], ["Ac", "1b", 0, 0, 0.5], ["O", "2d", "1/3", "2/3", 0.517], ["O", "6i", 0.1699, 0.8301, 0.2307]], "relaxed_in": "r²SCAN", "starting_structure": "a calculated one from the Alexandria database"}, "ground_state": {"method": "r²SCAN", "program": "dft", "energy_above_hull_meV_per_atom": 14, "band_gap_eV": 1.94, "band_gap_with_spin_orbit_eV": 1.86, "magnetic_order": "none"}, "notes_on_the_results": {"notes": ["The valence bands are as high at Γ, to within 0.01 eV."]}, "run_times": {"this_property": ["HSE06 single point with band energies, 2 runs (12 atoms): 8 s (18 k-points, bands at 1 k-point) and 44 s (48 k-points, bands at 4 k-points) on 16 vCPUs.", "HSE06+SOC single point with band energies (12 atoms, 18 k-points, bands at 1 k-point): 2.1 min on 32 vCPUs (Intel Xeon).", "Together these used 81 vCPU-minutes."]}}